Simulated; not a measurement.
{"formula": "Fe4RhPt", "space_group": "F-43m", "property": "Bader charges", "method": {"name": "r²SCAN, with Bader's analysis of the density", "program": "our DFT code", "known_error": "In our tests on over 100 crystals, our DFT code's and VASP's mean charges of an element differed by 0.01 e in the median, and by about 0.3 e at most, in perchlorates, where our DFT code's match a calculation with all the electrons."}, "notes": ["A Bader charge is not an oxidation state: in a salt it's usually smaller, and in an alloy it also counts how the atoms share the space.", "Our own script averages the atoms' charges, and gives any maximum of the density on a bond between two like atoms of a non-metal or metalloid to those atoms.", "Electrons between the atoms, as in an electride, count as an atom's unless the density has a maximum there.", "The values leave out spin–orbit coupling.", "The remaining notes are on the crystal's structure and ground state.", "r²SCAN puts the magnetic metals Cr, Fe and Co too low in energy beside many of their compounds, so one that has been made can seem unstable, most of all where that element is among its competing phases.", "The magnetic orders were compared without spin–orbit coupling, which is strong on Rh, and can change which is lowest.", "r²SCAN can give a metal moments that are too large, or that the real one lacks, and can choose the wrong order."], "structure": {"cell": {"a": 6.748}, "sites": [["Fe", "16e", 0.6254, 0.6254, 0.6254], ["Rh", "4a", 0, 0, 0], ["Pt", "4c", 0.25, 0.25, 0.25]], "relaxed_in": "r²SCAN", "starting_structure": "a calculated one from the Alexandria database"}, "values": {"mean_charges_e": {"Fe": 0.31, "Rh": -0.38, "Pt": -0.85}, "mean_basin_volumes_Å3": {"Fe": 10.4, "Rh": 16.3, "Pt": 18.8}}, "ground_state": {"method": "r²SCAN", "program": "our DFT code", "energy_above_hull_meV_per_atom": 135, "magnetic_order": "ferromagnetic"}, "run_times": {"this_property": ["Our DFT code, r²SCAN single point with Bader charges (6 atoms, 11×11×11 k-mesh, spin-polarised): 56 s on 4 vCPUs (Intel Xeon)."]}}